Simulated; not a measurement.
{"formula": "Ca4Al6O12(SO4)", "space_group": "I-4", "property": "surface energy and band edges", "of": {"face": "(1 1 2)", "terminations": ["O, with Ca at 0.46 Å beneath it as cut", "O, with O at 0.18 Å and Al at 0.39 Å beneath it as cut"]}, "method": {"name": "r²SCAN on a slab", "program": "dft"}, "notes": ["The cut parts a slightly buckled plane of atoms, and a face that ends in the whole plane can have very different values.", "The slab's two sides differ, so its energy and stress are their means, and any pair of numbers is in the order of the terminations.", "The slab is bare and stoichiometric. A learned potential (PET-OMat) chose its cut.", "The remaining notes are on the crystal's structure and ground state.", "The gap in r²SCAN is typically 20 to 30% too narrow, by our tests."], "caution": "Some of these results are doubtful; see the notes after them.", "values": {"mean_surface_energy_J_per_m2": null, "ionisation_energy_eV": null, "electron_affinity_eV": null}, "structure": {"cell": {"a": 9.232, "c": 9.31}, "sites": [["Ca", "8g", 0.2032, 0.2689, 0.0317], ["Al", "2a", 0, 0, 0], ["Al", "2b", 0, 0, 0.5], ["Al", "8g", 0.0131, 0.2489, 0.7458], ["S", "2c", 0, 0.5, 0.25], ["O", "8g", 0.0156, 0.3697, 0.1585], ["O", "8g", 0.0283, 0.841, 0.9057], ["O", "8g", 0.0701, 0.1474, 0.5978], ["O", "8g", 0.1477, 0.663, 0.7008]], "relaxed_in": "r²SCAN", "starting_structure": "a calculated one from the Alexandria database", "slab": {"atoms": 135, "thickness_A": 18.9, "surface_cell": {"a": 8.02, "b": 13.06, "gamma": 90.0}}}, "ground_state": {"method": "r²SCAN", "program": "dft", "energy_above_hull_meV_per_atom": 18, "magnetic_order": "none"}, "notes_on_the_results": {"notes": ["As cut, the slab has an electric field inside, from a polar cut or from charge that passes between its sides, and it wasn't relaxed. Another termination of this face needn't have one. Such a field tilts a slab's levels, and makes its energy depend on its thickness. So its figures are unreliable, and none is given as a value.", "The cut breaks 5.7 Ca–O (2.29 to 2.64 Å) and 3.8 Al–O (1.75 to 1.76 Å) bonds per nm², besides 1.0 Ca–O (3.00 Å) contacts, for the two new faces together.", "The remaining notes are on the crystal's structure and ground state.", "Another structure of this formula, one from the Materials Project in space group Aem2, lies 8 meV per atom below the crystal."], "on_the_method": {"known_error": "None applies, since it gives no value."}}, "run_times": {"this_property": ["The learned potential PET-OMat, first guess at the structure, which DFT may not use (27 atoms): 14 s on 4 vCPUs (AMD EPYC).", "The learned potential PET-OMat, screening and relaxations of candidate slabs, 7 runs: from 2.6 min (at most 128 atoms, 1 face) to 14 min (at most 128 atoms, 12 faces) on 16 vCPUs, summing to 44 min.", "r²SCAN single point, 31 runs: from 11 s (27 atoms, 42 k-points) to 16 min (135 atoms, 35 k-points, cell with vacuum) on 16 vCPUs, summing to 1.9 h.", "r²SCAN single point, 5 runs (27 atoms): from 23 s (54 k-points) to 39 s (42 k-points) on 4 vCPUs (AMD EPYC), summing to 2.6 min.", "r²SCAN relaxation in a fixed cell, 2 runs (4 k-points, cell with vacuum): 74 s (81 atoms, 8 steps) and 3.1 min (135 atoms, 11 steps) on 16 vCPUs (AMD EPYC).", "r²SCAN single point with band energies (135 atoms, 6 k-points, bands at 17 k-points, cell with vacuum): 4.5 min on 16 vCPUs (AMD EPYC).", "r²SCAN single point with band energies, 2 runs (27 atoms, bands at 1 k-point): 10 s (16 k-points) and 13 s (3×3×3 k-mesh) on 4 vCPUs (AMD EPYC).", "HSE06 single point (27 atoms, 16 k-points): 14 s on 16 vCPUs (AMD EPYC).", "Together these used 45 vCPU-hours.", "These runs were for 9 cuts of its faces together."]}}